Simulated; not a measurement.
{"material": "amorphous MgSrO₂ on monolayer WSe₂", "family": "amorphous insulators on monolayer channels", "design": {"channel": "WSe2", "host": "Sr", "guest": "Mg", "share": 0.5, "nitrogen": 0}, "what": "one periodic stack of amorphous MgSrO₂ and monolayer WSe₂, with two interfaces", "formula": "Mg34Sr34W12H8O72Se24", "method": "A stack is periodic, with one perfect trigonal prismatic sheet of 12 formula units between the two faces of a film of the insulator. The film was melted and quenched alone by the learned potential PET-MAD, with every mass set to 25 u, and four hydrogens on each face, which extra anions balance (two H₂O in an oxide). Restraints kept it within 21 Å, the anions apart, and each hydrogen on an anion near its face. That potential, with D3's dispersion, laid the sheet on the film and set the stack's height. Then r²SCAN+rVV10 relaxed its atoms for up to about eight steps at Γ, and r²SCAN at one other k-point lined up the sheet and the film's middle by the potentials at their atoms. The insulator's edges are medians over 6 cells of the glass alone, which PET-MAD quenched and r²SCAN relaxed. They are from PBE0 with 1/ε∞ of exact exchange, in one snapshot of PET-MAD's zero-point and 300 K vibrations. The sheet is cut from the 2H crystal, as r²SCAN+rVV10 relaxes that. Its edges are the free sheet's in HSE06, each moved as spin–orbit coupling moves r²SCAN's. The code is our DFT code, but for the crystal, the spin–orbit shifts and the glass's ε∞, which are VASP's.", "check_against_measurements": {"summary": "This method failed its check, against 20 barriers for holes by photoemission on MoS₂ and WS₂ of one or more layers. A change of insulator was 1.31 eV off (root mean square), where 0.5 was allowed and predicting no change gives 1.28. The values were 1.0 eV off, and the worst, one each of TiO₂ and ZnO, 2.5 eV. Three changes of channel on silica were 0.95 eV off, against 0.57. Six conduction edges by internal photoemission were from 0.4 eV too low to 1.4 eV too high. These figures are from before hydrogen was tethered to the anions in the melt. The channel's gap, which the barrier for electrons subtracts, is unchecked, as are the density, the permittivity and the bonds.", "properties": {}}, "caveats": ["The barriers rest on the dipoles of the film's faces, which the potential and the assumed amount of hydrogen set, and the standard errors leave that out. The potential feels no long-range field, and nothing keeps a film unpolarised. So a stack's barriers are for the film's middle, between faces whose own can differ by 2 eV. An insulator that is grown on a sheet may meet it quite differently, and its screening of the sheet's gap isn't included.", "A stack has a gap if r²SCAN gives it over 0.3 eV at its one k-point. The others are averaged in, and the mean is unsound if they are the majority.", "By our own rule, a cell is partly crystallised if its cations' strongest Bragg peak is over half a perfect crystal's. Glassy ones have 0.15 to 0.4 of it, and some lie between.", "The hybrid's gaps of these glasses can miss those of real films by about 2 eV either way. Silica's is 9.9 eV against a measured 8.9 (Afanas'ev and Stesmans, 2000).", "The quick quench leaves defects in some films, such as molecules of water, or silicon with under four anions."], "this_stack": {"electron_barrier_ev": 2.519, "hole_barrier_ev": 0.638, "r2scan_gap_at_one_k_point_ev": 0.878}, "mean_of_all_stacks": {"electron_barrier_ev": 2.59, "hole_barrier_ev": 0.567, "percent_with_a_gap": 87.5}, "partly_crystallised": false, "strongest_bragg_peak_of_the_cations": 0.247, "closest_pair_across_without_hydrogen": {"atoms": "Se–Mg", "angstrom": 2.72}, "hydrogens_on_no_anion": 0, "oxygens_with_two_or_more_hydrogens": 0, "quench_ps": 15.3, "structure_from_learned_potential": {"lattice_angstrom": [[11.424, 0.0, 0.0], [-5.712, 9.894, 0.0], [0.0, 0.0, 27.313]], "sites_fractional": [["W", 0.1677, 0.6542, 0.0581], ["Se", 0.8341, 0.3218, 0.9961], ["Se", 0.8342, 0.3216, 0.1186], ["W", 0.3324, 0.985, 0.0573], ["Se", 0.0006, 0.6534, 0.9982], ["Se", 0.9994, 0.6519, 0.1191], ["W", 0.1661, 0.1549, 0.0571], ["Se", 0.8364, 0.8217, 0.9984], ["Se", 0.8338, 0.8211, 0.1195], ["W", 0.3307, 0.4869, 0.0568], ["Se", 0.9991, 0.1536, 0.9968], ["Se", 0.0016, 0.1563, 0.1188], ["W", 0.499, 0.823, 0.0581], ["Se", 0.1662, 0.4885, 0.996], ["Se", 0.1662, 0.4868, 0.1186], ["W", 0.5011, 0.3235, 0.0563], ["Se", 0.1652, 0.9857, 0.9971], ["Se", 0.1674, 0.9888, 0.1182], ["W", 0.6693, 0.6544, 0.058], ["Se", 0.3326, 0.3214, 0.9956], ["Se", 0.3334, 0.3224, 0.1165], ["W", 0.8349, 0.9888, 0.0586], ["Se", 0.5011, 0.6559, 0.9977], ["Se", 0.4991, 0.6534, 0.1167], ["W", 0.6692, 0.1565, 0.0574], ["Se", 0.3331, 0.8196, 0.9964], ["Se", 0.3327, 0.8208, 0.1193], ["W", 0.8326, 0.4867, 0.0578], ["Se", 0.5, 0.1536, 0.996], ["Se", 0.5, 0.1553, 0.1153], ["W", 0.0004, 0.8198, 0.0589], ["Se", 0.6686, 0.4896, 0.9961], ["Se", 0.666, 0.4867, 0.1188], ["W", 0.0001, 0.3216, 0.0573], ["Se", 0.6674, 0.9885, 0.9982], ["Se", 0.6675, 0.9892, 0.119], ["Mg", 0.5739, 0.0734, 0.4504], ["Sr", 0.0638, 0.5067, 0.759], ["Mg", 0.0048, 0.0805, 0.3257], ["O", 0.5032, 0.1767, 0.4137], ["Mg", 0.0595, 0.5694, 0.3934], ["Sr", 0.7054, 0.0415, 0.2656], ["Sr", 0.879, 0.9548, 0.587], ["Sr", 0.4802, 0.5042, 0.5355], ["O", 0.4087, 0.9186, 0.7351], ["Sr", 0.1427, 0.3469, 0.5577], ["O", 0.5807, 0.0001, 0.8587], ["O", 0.0039, 0.7052, 0.382], ["Mg", 0.0936, 0.8089, 0.5653], ["Mg", 0.3406, 0.6459, 0.8288], ["Sr", 0.0185, 0.2562, 0.6651], ["O", 0.2316, 0.9872, 0.5351], ["O", 0.2207, 0.7165, 0.8159], ["Sr", 0.1431, 0.3508, 0.8617], ["O", 0.5439, 0.8222, 0.3011], ["Sr", 0.1609, 0.3856, 0.4318], ["Sr", 0.7765, 0.2278, 0.8352], ["Mg", 0.6597, 0.4577, 0.2647], ["O", 0.1888, 0.6131, 0.4456], ["O", 0.511, 0.3488, 0.3143], ["O", 0.8156, 0.8287, 0.8157], ["O", 0.7352, 0.2141, 0.3255], ["O", 0.3496, 0.5458, 0.8845], ["O", 0.7876, 0.0207, 0.662], ["O", 0.5571, 0.478, 0.8163], ["O", 0.6107, 0.1325, 0.6192], ["O", 0.6428, 0.4933, 0.4651], ["Mg", 0.2684, 0.1141, 0.5908], ["Mg", 0.5171, 0.1668, 0.2116], ["O", 0.248, 0.4778, 0.6417], ["O", 0.9936, 0.2301, 0.4911], ["Mg", 0.6232, 0.957, 0.6254], ["O", 0.1348, 0.5847, 0.3268], ["O", 0.9699, 0.6995, 0.5096], ["O", 0.4304, 0.892, 0.4752], ["Sr", 0.3835, 0.6799, 0.7136], ["Sr", 0.8938, 0.4318, 0.5026], ["O", 0.7598, 0.4768, 0.5867], ["O", 0.9007, 0.3996, 0.4141], ["O", 0.7173, 0.8518, 0.9032], ["O", 0.3236, 0.5805, 0.538], ["Mg", 0.5039, 0.5272, 0.3248], ["Mg", 0.5296, 0.9419, 0.7883], ["O", 0.0139, 0.7536, 0.8886], ["O", 0.8176, 0.7949, 0.7188], ["O", 0.7289, 0.0328, 0.7735], ["O", 0.9026, 0.3656, 0.702], ["Sr", 0.5966, 0.8269, 0.3866], ["Mg", 0.3612, 0.6918, 0.4798], ["Mg", 0.7971, 0.7031, 0.3191], ["Sr", 0.9762, 0.5326, 0.6349], ["Sr", 0.1971, 0.8363, 0.4575], ["O", 0.9545, 0.3244, 0.2442], ["O", 0.6777, 0.3242, 0.2289], ["O", 0.3756, 0.4643, 0.3806], ["Sr", 0.7046, 0.6301, 0.6543], ["Mg", 0.7212, 0.9283, 0.8364], ["O", 0.1632, 0.6973, 0.7013], ["Sr", 0.4228, 0.234, 0.8346], ["Sr", 0.1499, 0.3947, 0.3036], ["Mg", 0.0183, 0.6542, 0.3099], ["O", 0.8911, 0.1129, 0.8704], ["O", 0.0113, 0.2235, 0.3655], ["Sr", 0.3737, 0.3665, 0.6678], ["O", 0.9348, 0.3313, 0.5845], ["O", 0.336, 0.2612, 0.7523], ["O", 0.266, 0.4932, 0.7796], ["O", 0.3691, 0.477, 0.2665], ["O", 0.436, 0.292, 0.5857], ["O", 0.3052, 0.3079, 0.4776], ["O", 0.352, 0.1846, 0.2179], ["O", 0.8445, 0.918, 0.4916], ["O", 0.5279, 0.5751, 0.7186], ["Sr", 0.5245, 0.6828, 0.2323], ["Mg", 0.6081, 0.3122, 0.6145], ["Sr", 0.4274, 0.9581, 0.5595], ["Sr", 0.3125, 0.2207, 0.3884], ["O", 0.9362, 0.0622, 0.2553], ["O", 0.9494, 0.8859, 0.323], ["Mg", 0.6572, 0.7121, 0.7688], ["O", 0.7176, 0.0537, 0.4202], ["Sr", 0.4857, 0.1175, 0.3257], ["Mg", 0.3027, 0.6415, 0.6005], ["Mg", 0.8343, 0.9821, 0.7288], ["O", 0.6717, 0.1987, 0.5071], ["Mg", 0.6563, 0.8139, 0.5176], ["O", 0.1349, 0.9943, 0.4204], ["O", 0.1809, 0.1543, 0.8453], ["Mg", 0.8445, 0.2209, 0.3832], ["O", 0.5945, 0.2161, 0.7835], ["Mg", 0.1536, 0.1203, 0.7744], ["O", 0.4892, 0.0113, 0.2446], ["Sr", 0.5752, 0.6149, 0.8841], ["Mg", 0.2141, 0.8184, 0.7604], ["O", 0.6673, 0.6468, 0.374], ["O", 0.1934, 0.7298, 0.5925], ["Mg", 0.409, 0.4521, 0.7729], ["Sr", 0.8535, 0.74, 0.4415], ["O", 0.1963, 0.1737, 0.3074], ["O", 0.6899, 0.9815, 0.5553], ["Sr", 0.7035, 0.1693, 0.7058], ["Sr", 0.9849, 0.952, 0.8802], ["Mg", 0.8194, 0.3574, 0.2764], ["Sr", 0.7065, 0.4102, 0.3841], ["Mg", 0.0322, 0.628, 0.844], ["Sr", 0.1005, 0.0816, 0.4908], ["O", 0.0849, 0.7436, 0.2442], ["Sr", 0.4984, 0.2652, 0.4953], ["O", 0.9831, 0.4335, 0.8446], ["Mg", 0.3519, 0.3001, 0.2722], ["Sr", 0.1226, 0.9788, 0.2516], ["O", 0.6579, 0.623, 0.27], ["Mg", 0.7529, 0.1821, 0.5687], ["Sr", 0.3178, 0.7951, 0.2801], ["Mg", 0.5288, 0.5458, 0.4265], ["O", 0.1117, 0.1386, 0.6032], ["O", 0.9419, 0.7778, 0.6092], ["O", 0.2797, 0.0039, 0.6436], ["O", 0.5942, 0.3624, 0.6807], ["O", 0.5311, 0.7644, 0.8012], ["Sr", 0.4183, 0.1273, 0.7145], ["Sr", 0.0575, 0.9412, 0.677], ["O", 0.5345, 0.6935, 0.4654], ["Sr", 0.7058, 0.4511, 0.7588], ["Mg", 0.2817, 0.8351, 0.6556], ["Mg", 0.0978, 0.8955, 0.3615], ["Mg", 0.9361, 0.7932, 0.7746], ["O", 0.9324, 0.6251, 0.7836], ["O", 0.6774, 0.7017, 0.569], ["O", 0.1324, 0.9355, 0.7611], ["O", 0.4406, 0.8115, 0.633], ["Mg", 0.8187, 0.6495, 0.5561], ["O", 0.8271, 0.527, 0.3038], ["O", 0.2482, 0.9304, 0.3201], ["O", 0.0266, 0.1096, 0.7259], ["Mg", 0.819, 0.0766, 0.4806], ["H", 0.0361, 0.6846, 0.2174], ["H", 0.9655, 0.3505, 0.2103], ["H", 0.336, 0.2183, 0.1877], ["H", 0.9668, 0.1501, 0.2408], ["H", 0.8581, 0.0995, 0.9035], ["H", 0.6869, 0.8894, 0.9281], ["H", 0.5239, 0.9493, 0.8855], ["H", 0.0642, 0.7622, 0.9178]]}, "structure_after_r2scan": {"lattice_angstrom": [[11.424, 0.0, 0.0], [-5.712, 9.894, 0.0], [0.0, 0.0, 27.313]], "sites_fractional": [["W", 0.1479, 0.6582, 0.0537], ["Se", 0.8154, 0.3266, 0.9923], ["Se", 0.8159, 0.326, 0.1162], ["W", 0.313, 0.99, 0.0535], ["Se", 0.9792, 0.6565, 0.9936], ["Se", 0.9813, 0.6574, 0.1157], ["W", 0.149, 0.1596, 0.0537], ["Se", 0.8163, 0.8259, 0.9928], ["Se", 0.8142, 0.8251, 0.1157], ["W", 0.313, 0.4923, 0.053], ["Se", 0.9817, 0.1596, 0.9931], ["Se", 0.9821, 0.1598, 0.1149], ["W", 0.4812, 0.8269, 0.0535], ["Se", 0.1481, 0.4928, 0.9913], ["Se", 0.1481, 0.4927, 0.1152], ["W", 0.4803, 0.3276, 0.0534], ["Se", 0.1463, 0.9908, 0.9927], ["Se", 0.148, 0.9921, 0.115], ["W", 0.6485, 0.66, 0.0538], ["Se", 0.3139, 0.3267, 0.9915], ["Se", 0.3141, 0.3277, 0.1142], ["W", 0.8148, 0.9914, 0.0541], ["Se", 0.4795, 0.6589, 0.9922], ["Se", 0.4802, 0.6592, 0.1138], ["W", 0.6511, 0.161, 0.0542], ["Se", 0.3139, 0.8246, 0.9918], ["Se", 0.3143, 0.8251, 0.1151], ["W", 0.8142, 0.4905, 0.0548], ["Se", 0.4818, 0.1593, 0.9929], ["Se", 0.4814, 0.1591, 0.1127], ["W", 0.9807, 0.8242, 0.0545], ["Se", 0.6491, 0.4929, 0.9928], ["Se", 0.647, 0.4924, 0.1153], ["W", 0.9815, 0.3274, 0.0538], ["Se", 0.6499, 0.9953, 0.9936], ["Se", 0.6486, 0.9924, 0.1155], ["Mg", 0.577, 0.0724, 0.4509], ["Sr", 0.0659, 0.5092, 0.7638], ["Mg", 0.0066, 0.0837, 0.3236], ["O", 0.5098, 0.1787, 0.4132], ["Mg", 0.0613, 0.5711, 0.3952], ["Sr", 0.7079, 0.0425, 0.2659], ["Sr", 0.8843, 0.9534, 0.5896], ["Sr", 0.4878, 0.504, 0.5352], ["O", 0.4077, 0.923, 0.7404], ["Sr", 0.1476, 0.3513, 0.5543], ["O", 0.5445, 0.0293, 0.8572], ["O", 0.0014, 0.7037, 0.3819], ["Mg", 0.1015, 0.8087, 0.5684], ["Mg", 0.3489, 0.6493, 0.8347], ["Sr", 0.043, 0.2551, 0.663], ["O", 0.2407, 0.9853, 0.5367], ["O", 0.2208, 0.7101, 0.8215], ["Sr", 0.1622, 0.3527, 0.8651], ["O", 0.5451, 0.8269, 0.3019], ["Sr", 0.1638, 0.3855, 0.4294], ["Sr", 0.7885, 0.2194, 0.839], ["Mg", 0.664, 0.4623, 0.2624], ["O", 0.192, 0.611, 0.4471], ["O", 0.5159, 0.349, 0.3111], ["O", 0.7963, 0.7876, 0.8264], ["O", 0.7384, 0.2187, 0.3219], ["O", 0.3608, 0.5552, 0.8927], ["O", 0.7933, 0.0125, 0.6648], ["O", 0.5409, 0.4421, 0.8246], ["O", 0.6174, 0.1349, 0.6259], ["O", 0.6437, 0.4899, 0.463], ["Mg", 0.2715, 0.1115, 0.5921], ["Mg", 0.519, 0.1733, 0.2111], ["O", 0.2615, 0.4823, 0.6469], ["O", 0.9994, 0.236, 0.4883], ["Mg", 0.6238, 0.9509, 0.6316], ["O", 0.1399, 0.588, 0.3284], ["O", 0.9784, 0.7089, 0.5109], ["O", 0.435, 0.8909, 0.4753], ["Sr", 0.3794, 0.6685, 0.7187], ["Sr", 0.8888, 0.4223, 0.5038], ["O", 0.7744, 0.4704, 0.5797], ["O", 0.9003, 0.3997, 0.4135], ["O", 0.6717, 0.8493, 0.9073], ["O", 0.3372, 0.5873, 0.5411], ["Mg", 0.5085, 0.528, 0.3239], ["Mg", 0.542, 0.9521, 0.7892], ["O", 0.0533, 0.7643, 0.8958], ["O", 0.8204, 0.787, 0.7262], ["O", 0.7442, 0.0243, 0.7779], ["O", 0.9376, 0.3676, 0.7013], ["Sr", 0.5956, 0.8262, 0.3878], ["Mg", 0.366, 0.691, 0.4812], ["Mg", 0.801, 0.7079, 0.3186], ["Sr", 0.9778, 0.5244, 0.6349], ["Sr", 0.1991, 0.8364, 0.4601], ["O", 0.9619, 0.3308, 0.2424], ["O", 0.6839, 0.3336, 0.2228], ["O", 0.3784, 0.4625, 0.3787], ["Sr", 0.711, 0.6367, 0.6567], ["Mg", 0.7309, 0.9144, 0.8389], ["O", 0.1489, 0.7133, 0.708], ["Sr", 0.4368, 0.1997, 0.8308], ["Sr", 0.1554, 0.3986, 0.3033], ["Mg", 0.019, 0.6517, 0.3104], ["O", 0.8938, 0.0834, 0.8722], ["O", 0.0111, 0.2252, 0.3634], ["Sr", 0.3913, 0.3715, 0.668], ["O", 0.9378, 0.3203, 0.5861], ["O", 0.3539, 0.2494, 0.7472], ["O", 0.2721, 0.488, 0.7873], ["O", 0.3743, 0.4809, 0.2645], ["O", 0.4441, 0.2882, 0.5872], ["O", 0.3093, 0.3111, 0.4771], ["O", 0.3526, 0.1884, 0.2148], ["O", 0.8461, 0.9215, 0.4928], ["O", 0.5289, 0.5686, 0.7258], ["Sr", 0.5279, 0.6886, 0.2327], ["Mg", 0.6234, 0.3197, 0.6123], ["Sr", 0.4391, 0.9597, 0.5603], ["Sr", 0.3136, 0.2185, 0.388], ["O", 0.9369, 0.0634, 0.2529], ["O", 0.9559, 0.8901, 0.3219], ["Mg", 0.6547, 0.7142, 0.7704], ["O", 0.7203, 0.0562, 0.4178], ["Sr", 0.4922, 0.1189, 0.3269], ["Mg", 0.3122, 0.6419, 0.604], ["Mg", 0.8492, 0.9797, 0.7289], ["O", 0.6657, 0.1874, 0.5106], ["Mg", 0.6588, 0.8145, 0.52], ["O", 0.1401, 0.996, 0.4216], ["O", 0.2072, 0.1682, 0.8424], ["Mg", 0.8458, 0.2249, 0.3804], ["O", 0.6266, 0.2189, 0.7777], ["Mg", 0.1714, 0.1209, 0.7721], ["O", 0.4921, 0.0145, 0.2415], ["Sr", 0.5885, 0.6111, 0.8837], ["Mg", 0.2215, 0.8259, 0.7693], ["O", 0.6689, 0.648, 0.3729], ["O", 0.1944, 0.7225, 0.5972], ["Mg", 0.4055, 0.4307, 0.7778], ["Sr", 0.8521, 0.7392, 0.4437], ["O", 0.1987, 0.1785, 0.306], ["O", 0.6816, 0.9699, 0.5621], ["Sr", 0.7387, 0.1774, 0.7082], ["Sr", 0.0289, 0.9561, 0.8679], ["Mg", 0.8226, 0.3609, 0.2726], ["Sr", 0.7111, 0.4161, 0.3832], ["Mg", 0.0347, 0.6144, 0.8519], ["Sr", 0.1073, 0.0833, 0.4937], ["O", 0.0899, 0.744, 0.2448], ["Sr", 0.4995, 0.2633, 0.4949], ["O", 0.9932, 0.4227, 0.8524], ["Mg", 0.355, 0.3025, 0.2708], ["Sr", 0.1284, 0.9801, 0.2531], ["O", 0.6632, 0.6286, 0.2683], ["Mg", 0.7534, 0.1725, 0.5714], ["Sr", 0.3191, 0.7976, 0.2825], ["Mg", 0.5293, 0.5442, 0.4258], ["O", 0.1177, 0.143, 0.5951], ["O", 0.9458, 0.7735, 0.6132], ["O", 0.2798, 0.9995, 0.6455], ["O", 0.6222, 0.3903, 0.677], ["O", 0.5346, 0.7703, 0.8047], ["Sr", 0.4542, 0.1346, 0.7034], ["Sr", 0.0631, 0.9051, 0.6862], ["O", 0.5399, 0.6927, 0.466], ["Sr", 0.6968, 0.4487, 0.7617], ["Mg", 0.2818, 0.8304, 0.6595], ["Mg", 0.0993, 0.8953, 0.3627], ["Mg", 0.922, 0.7646, 0.783], ["O", 0.9182, 0.5984, 0.7949], ["O", 0.685, 0.699, 0.5694], ["O", 0.1126, 0.9191, 0.7802], ["O", 0.4414, 0.8076, 0.6409], ["Mg", 0.8279, 0.6497, 0.5577], ["O", 0.8299, 0.5279, 0.3013], ["O", 0.2534, 0.9377, 0.321], ["O", 0.0421, 0.0974, 0.7227], ["Mg", 0.8309, 0.0796, 0.4752], ["H", 0.0338, 0.6836, 0.2194], ["H", 0.98, 0.3602, 0.2089], ["H", 0.3336, 0.2241, 0.1858], ["H", 0.9681, 0.1523, 0.239], ["H", 0.8561, 0.0546, 0.9046], ["H", 0.6061, 0.8725, 0.9182], ["H", 0.4879, 0.9618, 0.8808], ["H", 0.1472, 0.8025, 0.9046]]}, "definitions": "The barrier for holes is the channel's valence edge less the insulator's, and that for electrons is the insulator's conduction edge less the channel's. By our own rule, the glass's valence edge passes over one filled level for every 20 anions, which in oxides usually puts it 0.2 to 0.7 eV under the highest, and with nitrogen can put it further. Its conduction edge passes over up to as many empty levels that are spread over fewer than ten atoms.", "run_times": ["r²SCAN and HSE06 on the channel in our DFT code, 2 runs (3 to 12 atoms): 24 to 45 s each on 16 vCPUs (AMD EPYC, Intel Xeon).", "melt, quench and vibrations of the glass with PET-MAD, 6 runs (116 atoms): 2,060 to 2,735 s each on 4 vCPUs (AMD EPYC).", "r²SCAN relaxation of the glass in our DFT code, 6 runs (116 atoms): 131 to 851 s each on 16 vCPUs (AMD EPYC).", "levels of the glass in our DFT code, once with HSE06 and twice with dielectric-dependent PBE0, 6 runs (116 atoms): 345 to 571 s each on 16 vCPUs (AMD EPYC, Intel Xeon).", "melt and quench of the film with PET-MAD, 16 runs (148 atoms): 2,002 to 3,001 s each on 4 vCPUs (AMD EPYC).", "relaxation of the sheet on the film with PET-MAD and D3, 16 runs (184 atoms): 338 to 1,171 s each on 4 vCPUs (AMD EPYC, Intel Xeon).", "r²SCAN+rVV10 relaxation of the stack in our DFT code, 16 runs (184 atoms): 111 to 440 s each on 16 vCPUs (AMD EPYC, Intel Xeon)."]}